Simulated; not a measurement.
{"formula": "Sc4Pd3Al", "space_group": "P4/mmm", "property": "plasma frequency and Fermi velocity", "method": {"name": "r²SCAN", "program": "The DFT code and BoltzTraP2 26.3.1", "known_error": "In our tests on 28 metals, its plasma frequencies missed the measured ones by 13% in the median and were mostly too high, most of all in the magnets Fe and FeSn, at 1.7 and 2.6 times the measured."}, "notes": ["BoltzTraP2 interpolated the bands from 360 irreducible k-points. The sums over the Fermi surface are at 300 K, without spin–orbit coupling. The plasma frequency is Drude's, unscreened. All electrons are taken to have one mean free path λ, which isn't calculated. Correlations that make electrons heavier are left out."], "structure": {"cell": {"a": 3.316, "c": 13.31}, "sites": [["Sc", "2g", 0, 0, 0.1226], ["Sc", "2g", 0, 0, 0.3664], ["Pd", "1c", 0.5, 0.5, 0], ["Pd", "2h", 0.5, 0.5, 0.2496], ["Al", "1d", 0.5, 0.5, 0.5]], "relaxed_in": "r²SCAN", "starting_structure": "a calculated one from the Alexandria database"}, "values": {"plasma_frequency_eV": 5.07, "rms_fermi_velocity_1e5_m_per_s": 5.54, "resistivity_times_mean_free_path_1e-16_ohm_m2": 11.3, "lowest_plasma_frequency_eV": 4.35, "highest_plasma_frequency_eV": 5.39, "resistivity_times_mean_free_path_along_best_axis_1e-16_ohm_m2": 10.2, "resistivity_times_mean_free_path_along_worst_axis_1e-16_ohm_m2": 14.4}, "ground_state": {"method": "r²SCAN", "program": "dft", "energy_above_hull_meV_per_atom": 15, "magnetic_order": "none"}, "notes_on_the_results": {"notes": ["The plasma frequency is 5.39 eV in the ab plane and 4.35 along c, with a root mean square of 5.07. On their own k-mesh, these sums have 0.59 states per eV and atom at the Fermi level.", "The resistivity times λ is 10.2 × 10⁻¹⁶ Ω m² in the ab plane and 14.4 along c, with a harmonic mean of 11.3."]}, "run_times": {"this_property": ["r²SCAN single point with band energies, 2 runs (8 atoms, 288 k-points): 15 s (bands at 63 k-points) and 23 s (bands at 156 k-points) on 4 vCPUs (AMD EPYC).", "r²SCAN single point with band energies, 3 runs (8 atoms, 288 k-points): from 12 s to 12 s (both of those: bands at 320 k-points) on 16 vCPUs (AMD EPYC), summing to 36 s.", "BoltzTraP2, band interpolation and Boltzmann transport, 3 runs (8 atoms, 8 bands): from 9 s (63 irreducible k-points) to 9 s (360 irreducible k-points) on 4 vCPUs (AMD EPYC), summing to 27 s.", "Together these used 14 vCPU-minutes."]}}